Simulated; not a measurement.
{"formula": "Pd4Cu3As", "space_group": "I4/mmm", "property": "band gap", "method": {"name": "HSE06, without phonons or spin–orbit coupling", "program": "dft", "known_error": "In our tests HSE06 closed several narrow gaps, of up to 0.3 eV, and an optical one of 0.75 eV. A zero can also be false where the real crystal has a lower symmetry."}, "structure": {"cell": {"a": 4.389, "c": 11.351}, "sites": [["Pd", "8g", 0, 0.5, 0.1238], ["Cu", "2a", 0, 0, 0], ["Cu", "4e", 0, 0, 0.246], ["As", "2b", 0, 0, 0.5]], "relaxed_in": "r²SCAN", "starting_structure": "a calculated one from the Alexandria database"}, "values": {"band_gap_eV": 0.0}, "ground_state": {"method": "r²SCAN", "program": "dft", "energy_above_hull_meV_per_atom": 41, "band_gap_eV": 0.0, "magnetic_order": "none"}, "run_times": {"this_property": ["HSE06 single point with band energies (8 atoms, 147 k-points, bands at 6 k-points): 22 s on 16 vCPUs (AMD EPYC)."]}}